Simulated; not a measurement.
{"formula": "BaSrMgNbO6", "space_group": "F-43m", "property": "band gap", "method": {"name": "HSE06, without phonons or spin–orbit coupling", "program": "dft", "known_error": "In our tests HSE06 and r²SCAN disagreed on which magnets are half-metals, as on Co₂MnSi and Co₂FeSi, and we have no test of one spin's gap against measurement."}, "notes": ["HSE06 exaggerates a metal's splitting of the spins, and can make a half-metal of one that really has no such gap, or no moments.", "The calculation keeps the crystal's symmetry, so it could miss a gap that needs orbitals or charges to order, or atoms to pair.", "The remaining notes are on the crystal's structure and ground state.", "r²SCAN can give a metal moments that are too large, or that the real one lacks, and can choose the wrong order."], "caution": "The crystal's structure or ground state is in some doubt; see the notes after the results.", "values": {"band_gap_eV": 0.0, "gap_of_one_spin_eV": 5.49, "sizes_of_the_largest_moments_within_atomic_spheres_μB": {"O": 0.18}}, "structure": {"cell": {"a": 8.106}, "sites": [["Ba", "4a", 0, 0, 0], ["Sr", "4b", 0.5, 0.5, 0.5], ["Mg", "4c", 0.25, 0.25, 0.25], ["Nb", "4d", 0.75, 0.75, 0.75], ["O", "24g", 0.5054, 0.25, 0.25]], "relaxed_in": "r²SCAN", "starting_structure": "a calculated one from the Alexandria database"}, "ground_state": {"method": "r²SCAN", "program": "dft", "energy_above_hull_meV_per_atom": 94, "band_gap_eV": 0.0, "magnetic_order": "ferromagnetic"}, "notes_on_the_results": {"notes": ["It is a half-metal in HSE06: the majority spin has a gap of 5.49 eV, with the Fermi level about 0.6 eV above the gap's lower edge.", "In r²SCAN it is a half-metal too.", "The remaining notes are on the crystal's structure and ground state.", "The crystal's carriers and moments are those of holes in its anions' p bands. A functional without exact exchange spreads such holes too far, and so can a hybrid on the same symmetric structure. A real crystal would probably trap them, on single anions or in bonds between two, and not be a magnetic metal."]}, "run_times": {"this_property": ["HSE06 single point with band energies (10 atoms, 5×5×5 k-mesh, bands at 7 k-points, spin-polarised): 35 s on 16 vCPUs (AMD EPYC).", "PBEsol+U single point (10 atoms, 16 k-points, spin-polarised): 5 s on 4 vCPUs (AMD EPYC).", "HSE06 single point (10 atoms, 5×5×5 k-mesh, spin-polarised): 24 s on 16 vCPUs (AMD EPYC).", "Together these used 16 vCPU-minutes."]}}